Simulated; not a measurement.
{"formula": "K3BP2", "space_group": "C2/c", "property": "phonon spectrum", "method": {"name": "harmonic phonons by finite displacements in r²SCAN+rVV10", "program": "The DFT code for the forces and phonopy 4.13 for the interpolation, with our own scripts for the force constants and sums", "known_error": "In our tests of r²SCAN on insulators without moments, the highest optical frequency at Γ, without any longitudinal shift, was typically 1.3% from the measured one (91 crystals) and the entropy at 298 K 1.2% (62), with nine in ten within about 6 and 4%, but one soft polar mode was 30% too low."}, "notes": ["The force constants are from frozen waves at 6 distinct wavevectors, on a superlattice that is at least 12 Å across.", "The LO–TO splitting is from Born charges and ε∞ found by perturbation theory with r²SCAN.", "The optical frequencies at Γ are without the shift of the longitudinal modes.", "The sums over the modes are given whether or not the crystal survives to each temperature, and leave out anharmonicity and thermal expansion.", "An instability between the calculated wavevectors could be missed, as could a weak one to a uniform strain.", "The Debye temperature is that of a Debye spectrum with the same mean frequency, and can lie far from the usual one, which rests on the sound waves.", "The dispersion's lines are in the reciprocal axes of the conventional cell, and run from Γ up to the wave that doubles the primitive cell. A point with * is interpolated, which is least sure for the lowest branches, and can make a real mode imaginary. At ζ = 0 the longitudinal modes have their shift for that direction.", "Wavevectors q are in the reciprocal axes of the conventional cell.", "The remaining notes are on the crystal's structure and ground state.", "The gap in r²SCAN+rVV10 is typically 20 to 30% too narrow, by our tests."], "structure": {"cell": {"a": 9.245, "b": 8.787, "c": 8.996, "beta": 111.52}, "sites": [["K", "4e", 0, 0.152, 0.25], ["K", "8f", 0.2049, 0.4492, 0.9829], ["B", "4e", 0, 0.7826, 0.25], ["P", "8f", 0.1279, 0.2217, 0.6443]], "relaxed_in": "r²SCAN+rVV10", "starting_structure": "a measured one from the Crystallography Open Database"}, "values": {"has_imaginary_modes": false, "highest_frequency_cm-1": 1179, "optical_frequencies_at_gamma_cm-1": [70, 76, 76, 81, 89, 94, 95, 96, 100, 102, 103, 103, 110, 112, 125, 129, 129, 133, 134, 150, 152, 153, 153, 163, 164, 387, 390, 399, 404, 504, 506, 1134, 1140], "highest_longitudinal_frequency_at_gamma_cm-1": 1179, "frequencies_at_zone_boundary_cm-1": {"q = (1/2, 1/2, 1/2)": [46, 51, 60, 67, 67, 74, 75, 78, 86, 89, 93, 97, 107, 107, 109, 113, 116, 119, 126, 136, 137, 141, 146, 152, 155, 162, 164, 166, 386, 392, 400, 405, 505, 506, 1135, 1163], "q = (0, 0, 1/2)": [47, 47, 52, 52, 73, 73, 85, 85, 87, 87, 94, 94, 96, 96, 110, 110, 119, 119, 126, 126, 134, 134, 149, 149, 163, 163, 179, 179, 389, 389, 403, 403, 505, 505, 1145, 1145], "q = (1/2, 1/2, 0)": [51, 53, 60, 62, 66, 74, 80, 84, 94, 96, 96, 104, 106, 106, 106, 114, 118, 121, 121, 125, 128, 128, 140, 152, 160, 160, 164, 183, 389, 390, 402, 402, 505, 505, 1146, 1149], "q = (1, 0, 0)": [52, 53, 68, 68, 78, 81, 81, 86, 91, 93, 95, 97, 98, 101, 104, 107, 112, 120, 123, 124, 133, 138, 144, 148, 157, 159, 167, 171, 388, 393, 399, 404, 504, 507, 1146, 1158], "q = (1, 0, 1/2)": [54, 54, 66, 66, 79, 79, 80, 80, 89, 89, 97, 97, 108, 108, 116, 116, 118, 118, 129, 129, 133, 133, 145, 145, 156, 156, 161, 161, 390, 390, 402, 402, 506, 506, 1154, 1154]}, "dispersion_cm-1": {"(ζ, 0, 0)": {"ζ = 0": [0, 0, 0, 70, 76, 76, 83, 89, 95, 96, 97, 100, 103, 103, 110, 111, 112, 125, 129, 133, 134, 137, 150, 152, 153, 163, 164, 182, 387, 390, 399, 406, 504, 506, 1140, 1157], "ζ = 1/2*": [40, 57, 61, 63, 71, 78, 79, 84, 89, 91, 98, 101, 103, 107, 110, 118, 119, 120, 124, 124, 133, 136, 145, 147, 152, 159, 171, 174, 389, 390, 401, 402, 506, 507, 1151, 1151], "ζ = 1": [52, 53, 68, 68, 78, 81, 81, 86, 91, 93, 95, 97, 98, 101, 104, 107, 112, 120, 123, 124, 133, 138, 144, 148, 157, 159, 167, 171, 388, 393, 399, 404, 504, 507, 1146, 1158]}, "(0, ζ, 0)": {"ζ = 0": [0, 0, 0, 70, 76, 77, 81, 89, 94, 95, 96, 100, 102, 103, 109, 110, 112, 125, 129, 129, 134, 141, 150, 152, 153, 153, 163, 203, 387, 394, 399, 404, 504, 506, 1134, 1140], "ζ = 1/2*": [29, 47, 67, 72, 75, 78, 79, 82, 83, 88, 93, 98, 99, 102, 103, 107, 116, 123, 127, 129, 130, 142, 144, 147, 151, 164, 165, 192, 387, 393, 400, 404, 504, 505, 1140, 1146], "ζ = 1": [52, 53, 68, 68, 78, 81, 81, 86, 91, 93, 95, 97, 98, 101, 104, 107, 112, 120, 123, 124, 133, 138, 144, 148, 157, 159, 167, 171, 388, 393, 399, 404, 504, 507, 1146, 1158]}, "(0, 0, ζ)": {"ζ = 0": [0, 0, 0, 70, 76, 76, 82, 89, 95, 95, 96, 100, 102, 103, 103, 110, 112, 125, 129, 130, 133, 134, 150, 152, 153, 163, 164, 196, 387, 390, 399, 406, 504, 506, 1140, 1150], "ζ = 1/4*": [26, 27, 43, 66, 68, 74, 82, 87, 88, 92, 95, 96, 103, 106, 109, 110, 118, 119, 122, 131, 133, 134, 148, 152, 158, 164, 168, 191, 388, 390, 400, 405, 504, 505, 1141, 1149], "ζ = 1/2": [47, 47, 52, 52, 73, 73, 85, 85, 87, 87, 94, 94, 96, 96, 110, 110, 119, 119, 126, 126, 134, 134, 149, 149, 163, 163, 179, 179, 389, 389, 403, 403, 505, 505, 1145, 1145]}}, "density_of_states": {"bin_width_cm-1": 100, "percent_of_modes": [33, 45, 0, 7, 4, 6, 0, 0, 0, 0, 0, 6]}, "mean_frequency_cm-1": 220, "mean_frequency_by_element_cm-1": {"K": 106, "B": 577, "P": 214}, "debye_temperature_of_the_mean_frequency_K": 423, "widest_gap_cm-1": 624, "branch_groups": [{"branches": 28, "range_cm-1": [0, 203], "kinetic_energy_percent": {"K": 64, "P": 34}}, {"branches": 4, "range_cm-1": [386, 407], "kinetic_energy_percent": {"B": 91}}, {"branches": 2, "range_cm-1": [504, 509], "kinetic_energy_percent": {"P": 99}}, {"branches": 2, "range_cm-1": [1133, 1179], "kinetic_energy_percent": {"B": 85, "P": 15}}], "zero_point_energy_meV_per_atom": 41.0, "vibrational_free_energy_meV_per_atom": {"50 K": 40, "100 K": 35, "200 K": 13, "298 K": -18, "600 K": -157, "1000 K": -397}, "vibrational_entropy_J_per_K_mol_atoms": {"50 K": 5.1, "100 K": 14.1, "200 K": 26.8, "298 K": 35.3, "600 K": 51.4, "1000 K": 63.8}, "isochoric_heat_capacity_J_per_K_mol_atoms": {"50 K": 9.5, "100 K": 16.1, "200 K": 20.4, "298 K": 22.0, "600 K": 23.8, "1000 K": 24.5}, "isochoric_specific_heat_at_298_K_J_per_g_K": 0.695, "mean_on_site_force_constant_N_per_m": {"K": 29, "B": 299, "P": 167}, "rms_displacement_along_one_axis_at_298_K_Å": {"K": 0.169, "B": 0.131, "P": 0.155}, "rms_displacement_along_one_axis_at_0_K_Å": {"K": 0.069, "B": 0.069, "P": 0.067}, "rms_displacement_by_axis_at_298_K_Å": {"K": {"a": 0.185, "b": 0.162, "c": 0.168}, "B": {"a": 0.133, "b": 0.132, "c": 0.129}, "P": {"a": 0.143, "b": 0.17, "c": 0.139}}}, "ground_state": {"method": "r²SCAN+rVV10", "program": "dft", "energy_above_hull_meV_per_atom": 0, "magnetic_order": "none"}, "notes_on_the_results": {"notes": ["The zone's boundary is listed only where a wave doubles the cell. The softest mode there has 63% of its kinetic energy on K and 34% on P. K moves furthest."]}, "run_times": {"this_property": ["r²SCAN+rVV10 single point (12 atoms, 72 k-points): 18 s on 4 vCPUs (AMD EPYC).", "r²SCAN+rVV10 single point, 84 runs: from 5 s (12 atoms, 72 k-points) to 24 s (24 atoms, 36 k-points) on 16 vCPUs (AMD EPYC), summing to 21 min.", "r²SCAN DFPT permittivity and Born charges with their ground state (12 atoms, 45 k-points, further k-points of its own for the field's response): 20 s on 16 vCPUs (AMD EPYC).", "phonopy, phonon spectrum and thermal properties from given force constants (12 atoms): 3 s on 4 vCPUs (AMD EPYC).", "phonopy, phonon density of states from given force constants (12 atoms): 2 s on 4 vCPUs (AMD EPYC).", "phonopy, phonon dispersion from given force constants (12 atoms): 2 s on 4 vCPUs (AMD EPYC).", "Together these used 5.7 vCPU-hours."]}}